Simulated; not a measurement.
{"formula": "PtCu2Zn", "space_group": "P4/mmm", "property": "electric field gradients and quadrupole couplings", "method": {"name": "r²SCAN", "program": "dft", "known_error": "These runs use's own PAW data, which differ from the ground state's."}, "notes": ["The gradients are for atoms at rest. Vzz is the tensor's principal value of largest size. A coupling is the size of eQVzz/h, for the isotope's tabulated quadrupole moment Q (Stone, IAEA, INDC(NDS)-0833, 2021).", "Spin–orbit coupling is left out, which can move the gradients at and beside Pt. In our tests it moved some heavy elements' by next to nothing, and Bi's in Bi₂Se₃ by over half.", "We haven't compared a gradient at Pt with measurement, so the known error doesn't cover it."], "caution": "Some of these results are doubtful; see the notes after them.", "structure": {"cell": {"a": 3.691, "c": 3.78}, "sites": [["Pt", "1a", 0, 0, 0], ["Cu", "2e", 0, 0.5, 0.5], ["Zn", "1c", 0.5, 0.5, 0]], "relaxed_in": "r²SCAN", "starting_structure": "a calculated one from the Open Quantum Materials Database"}, "values": {"sites": {"Pt": {"Vzz_1e21_V_per_m2": -10.8, "asymmetry": 0.0, "Vzz_axis": "along c"}, "Cu": {"Vzz_1e21_V_per_m2": 4.16, "asymmetry": 0.52, "isotope": "63Cu", "quadrupole_coupling_size_MHz": 22.2, "highest_NQR_line_MHz": 11.6}, "Zn": {"Vzz_1e21_V_per_m2": 4.33, "asymmetry": 0.0, "isotope": "67Zn", "quadrupole_coupling_size_MHz": 12.8, "highest_NQR_line_MHz": 3.83}}}, "ground_state": {"method": "r²SCAN", "program": "dft", "energy_above_hull_meV_per_atom": 0, "magnetic_order": "none"}, "notes_on_the_results": {"notes": ["By Löwdin's projections in the DFT code, Pt's d orbitals hold 9.32 electrons, and dxy + dx²−y² − (dxz + dyz)/2 − dz² is −0.01, with z along the axis of Vzz. These counts move charge from anions to cations, so they compare only between sites with like neighbours, and to about 0.03 electron. A positive imbalance makes Vzz more positive, but uneven p orbitals, which aren't counted, often outweigh it.", "The gradient at Pt is what is left of large parts that cancel.", "At Cu and Zn, a coarser mesh of k-points may change the gradient by up to a quarter, or by 0.04 × 10²¹ V/m² where it is small."]}, "run_times": {"this_property": ["r²SCAN single point with electric field gradients (4 atoms, 18,900 k-points): 2.0 min on 4 vCPUs (Intel Xeon).", "r²SCAN single point with electric field gradients on a coarser k-mesh as a check (4 atoms, 7,260 k-points): 12 s on 4 vCPUs (Intel Xeon).", "r²SCAN single point (4 atoms, 3,888 k-points): 23 s on 4 vCPUs (AMD EPYC).", "Together these used 10 vCPU-minutes."]}}